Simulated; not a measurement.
{"formula": "Y6BiSe4", "space_group": "Cmcm", "property": "Bader charges", "method": {"name": "r²SCAN+rVV10, with Bader's analysis of the density", "program": "our DFT code", "known_error": "In our tests on over 100 crystals, our DFT code's and VASP's mean charges of an element differed by 0.01 e in the median, and by about 0.3 e at most, in perchlorates, where our DFT code's match a calculation with all the electrons."}, "notes": ["Sites are numbered by element in the order of the structure's list, and are given only where an element's atoms differ by 0.05 e or more.", "A Bader charge is not an oxidation state: in a salt it's usually smaller, and in an alloy it also counts how the atoms share the space.", "Our own script averages the atoms' charges, and gives any maximum of the density on a bond between two like atoms of a non-metal or metalloid to those atoms.", "Electrons between the atoms, as in an electride, count as an atom's unless the density has a maximum there.", "The values leave out spin–orbit coupling."], "structure": {"cell": {"a": 4.088, "b": 13.253, "c": 20.723}, "sites": [["Y", "4a", 0, 0, 0], ["Y", "4c", 0, 0.1531, 0.25], ["Y", "8f", 0, 0.2681, 0.5951], ["Y", "8f", 0, 0.451, 0.1621], ["Bi", "4c", 0, 0.829, 0.25], ["Se", "8f", 0, 0.0877, 0.1226], ["Se", "8f", 0, 0.358, 0.0363]], "relaxed_in": "r²SCAN+rVV10", "starting_structure": "a calculated one from the Alexandria database"}, "values": {"mean_charges_e": {"Y": 1.47, "Bi": -2.15, "Se": -1.67}, "charges_of_unlike_sites_e": {"Y1": 1.74, "Y2": 1.37, "Y3": 1.59, "Y4": 1.27, "Se1": -1.73, "Se2": -1.61}, "mean_basin_volumes_Å3": {"Y": 18.5, "Bi": 44.9, "Se": 31.2}}, "ground_state": {"method": "r²SCAN+rVV10", "program": "our DFT code", "energy_above_hull_meV_per_atom": 4, "magnetic_order": "none"}, "run_times": {"this_property": ["Our DFT code, r²SCAN+rVV10 single point with Bader charges (22 atoms, 160 k-points): 74 s on 16 vCPUs (Intel Xeon)."]}}